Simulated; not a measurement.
{"formula": "WCoRu", "space_group": "Ima2", "property": "Mössbauer parameters", "of": {"nucleus": "99Ru"}, "method": {"name": "r²SCAN", "program": "dft", "known_error": "In our tests its isomer shifts missed 11 measured ones by 0.06 mm/s on average, of a range of 1.9."}, "notes": ["The parameters are for atoms at rest. Velocities are for the γ ray of 89.4 keV. The coupling is eQVzz, for the excited level's tabulated quadrupole moment Q of +231 mb (Stone, IAEA, INDC(NDS)-0833, 2021).", "The hyperfine field rests on the calculated magnetic order, leaves out its orbital and dipolar parts, which can be as large, and isn't given as a value. In our tests on two oxides, with parallel spins, it was 0.9 and 2.9 times the measured one.", "The isomer shift is against Ru metal, from the density at the nucleus by a straight line that is fitted to the measured shifts of 11 sites. Four of those are complex ions, which we calculated in salts of our own choice. We haven't compared this nucleus's calculated couplings with measured ones.", "Spin–orbit coupling is left out, which can move the gradients at and beside W. In our tests it moved some heavy elements' by next to nothing, and Bi's in Bi₂Se₃ by over half.", "The gradients are those of the magnetic state, whose order, uneven filling of the orbitals or slight distortion can give a site a gradient or an asymmetry that the structure's symmetry forbids.", "The remaining notes are on the crystal's structure and ground state.", "r²SCAN puts the magnetic metals Cr, Fe and Co too low in energy beside many of their compounds, so one that has been made can seem unstable, most of all where that element is among its competing phases."], "caution": "The crystal's structure or ground state is in some doubt; see the notes after the results.", "values": {"sites": {"Ru": {"isomer_shift_mm_per_s": -0.05, "quadrupole_coupling_mm_per_s": 0.4, "Vzz_1e21_V_per_m2": 5.12, "asymmetry": 0.55, "Vzz_axis": "at 13° to its shortest bond (to W)", "contact_hyperfine_field_T": null}}}, "structure": {"cell": {"a": 4.667, "b": 5.905, "c": 5.768}, "sites": [["W", "4b", 0.25, 0.1536, 0], ["Co", "4a", 0, 0, 0.3493], ["Ru", "4b", 0.25, 0.652, 0.2067]], "relaxed_in": "r²SCAN", "starting_structure": "a calculated one from the Alexandria database"}, "ground_state": {"method": "r²SCAN", "program": "dft", "energy_above_hull_meV_per_atom": 119, "magnetic_order": "ferromagnetic", "kind_of_order_is_decided_in_this_method": false}, "notes_on_the_results": {"notes": ["At Ru the calculation gives a contact hyperfine field of −5.4 T, counted as positive along the crystal's net spin moment.", "By Löwdin's projections, Ru's d orbitals hold 7.29 electrons, and dxy + dx²−y² − (dxz + dyz)/2 − dz² is +0.05, with z along the axis of Vzz. These counts move charge from anions to cations, so they compare only between sites with like neighbours, and to about 0.03 electron. A positive imbalance makes Vzz more positive, but uneven p orbitals, which aren't counted, often outweigh it.", "The remaining notes are on the crystal's structure and ground state.", "The magnetic order is undecided, since the lowest states are too close to rank with confidence. DFT often gives a metal weak moments that the real one lacks, so this one's may not be real."]}, "run_times": {"this_property": ["r²SCAN single point with electric field gradients, 2 runs (6 atoms, spin-polarised): 84 s (2,560 k-points) and 2.4 min (5,184 k-points) on 16 vCPUs (AMD EPYC).", "r²SCAN single point (6 atoms, 1,440 k-points, spin-polarised): 81 s on 16 vCPUs (AMD EPYC).", "Together these used 83 vCPU-minutes."]}}